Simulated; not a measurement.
{"formula": "C10H12MoO2S4", "space_group": "P-1", "property": "spin–orbit splittings at the band edges", "method": {"name": "r²SCAN with spin–orbit coupling", "program": "dft", "known_error": "In our tests on 11 semiconductors with no atom heavier than tellurium, r²SCAN's split-off energies were typically 5% under the measured ones (in Carrier and Wei, arXiv:cond-mat/0403409), while its gaps are usually too narrow, and its spin splittings have had only one test against measurement (Sakano et al., arXiv:1205.3005)."}, "notes": ["The bands, and so the gap, were made self-consistent with spin–orbit coupling, with no atom moved.", "The crystal has an inversion, which with time reversal keeps every level twofold, so no band's spins are split.", "Coordinates of k are in the reciprocal axes of the conventional cell."], "caution": "The crystal's structure or ground state is in some doubt; see the notes after the results.", "structure": {"cell": {"a": 7.011, "b": 7.337, "c": 13.635, "alpha": 93.23, "beta": 92.26, "gamma": 95.06}, "sites": [["Mo", "2i", 0.226, 0.2789, 0.2365], ["H", "2i", 0.0724, 0.7804, 0.4841], ["H", "2i", 0.146, 0.6344, 0.1104], ["H", "2i", 0.2225, 0.1246, 0.8505], ["H", "2i", 0.1462, 0.8751, 0.1146], ["H", "2i", 0.1718, 0.3547, 0.8418], ["H", "2i", 0.2349, 0.3197, 0.583], ["H", "2i", 0.2829, 0.914, 0.4546], ["H", "2i", 0.2968, 0.7643, 0.0333], ["H", "2i", 0.2906, 0.7648, 0.5514], ["H", "2i", 0.3801, 0.2726, 0.4826], ["H", "2i", 0.3751, 0.1316, 0.5836], ["H", "2i", 0.4036, 0.3039, 0.8808], ["C", "2i", -0.0015, 0.7396, 0.9877], ["C", "2i", 0.0433, 0.1032, 0.2995], ["C", "2i", 0.1567, 0.7536, 0.0654], ["C", "2i", 0.191, 0.2663, 0.9891], ["C", "2i", 0.2512, 0.2631, 0.885], ["C", "2i", 0.2267, 0.7803, 0.4781], ["C", "2i", 0.2774, 0.6305, 0.4074], ["C", "2i", 0.3717, 0.2726, 0.5626], ["C", "2i", 0.3979, 0.0801, 0.2514], ["C", "2i", 0.4648, 0.6081, 0.3876], ["O", "2i", 0.0585, 1.0028, 0.665], ["O", "2i", 0.4933, 0.9621, 0.2605], ["S", "2i", 0.0586, 0.7343, 0.8672], ["S", "2i", 0.0953, 0.4851, 0.3519], ["S", "2i", 0.3663, 0.2685, 0.0801], ["S", "2i", 0.4832, 0.5587, 0.6973]], "relaxed_in": "r²SCAN+rVV10", "starting_structure": "a measured one from the Crystallography Open Database"}, "values": {"r²SCAN_gap_without_the_coupling_eV": 1.31, "r²SCAN_gap_with_the_coupling_eV": 1.31, "valence_top_at": "Γ", "conduction_bottom_at": "near k = (0.02, 0.27, −0.23)", "valence_spin_splitting_meV": 0, "valence_spin_splitting_coefficient_α_eV_Å": 0, "conduction_spin_splitting_meV": 0, "conduction_spin_splitting_coefficient_α_eV_Å": 0}, "ground_state": {"method": "r²SCAN+rVV10", "program": "dft", "energy_above_hull_meV_per_atom": 196, "magnetic_order": "none"}, "notes_on_the_results": {"notes": ["Without the coupling, neither edge is a threefold level that lies clear of the other bands, so no split-off energy is given.", "The remaining notes are on the crystal's structure and ground state.", "Its volume ends 6% smaller than in the measured structure from which it began. The calculation leaves out thermal and zero-point expansion.", "In our tests on crystals of molecules, so narrow a gap in r²SCAN+rVV10 was typically 25 to 40% narrower than HSE06's."]}, "run_times": {"this_property": ["r²SCAN single point, 2 runs (58 atoms): 12 s (18 k-points) and 17 s (60 k-points) on 16 vCPUs.", "r²SCAN single point with band energies, 2 runs (58 atoms, 18 k-points): 21 s (bands at 23 k-points) and 47 s (bands at 94 k-points) on 16 vCPUs (Intel Xeon).", "r²SCAN+SOC single point with band energies (58 atoms, 18 k-points, with a search for the band edges over many further k-points): 65 s on 16 vCPUs (Intel Xeon).", "Together these used 43 vCPU-minutes."]}}